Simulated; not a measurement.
{"formula": "BaZrN2", "space_group": "P4/nmm", "property": "infrared spectrum", "method": {"name": "r²SCAN, from the harmonic vibrations at Γ and the Born charges", "program": "dft", "known_error": "In our tests of r²SCAN on 200 measured infrared and Raman lines of 41 crystals, half of the frequencies were within 1.6% and nine in ten within 7%, soft ones worst, but no intensity was compared with a measurement."}, "notes": ["By symmetry, the optical modes are 3A1g + B1g + 4Eg, seen in Raman spectra alone; and 3A2u + 3Eu, seen in infrared spectra alone.", "The lines are at their harmonic, transverse frequencies. Stability away from Γ wasn't calculated. Only some are described one by one, mostly the strongest. Intensities are areas, averaged over directions and for a mole of the formula as it's written. A relative one has the largest as 100, and is null where symmetry forbids the line. Brackets give the direction of the field that is absorbed. Only the main shares of the kinetic energy are given. A line with no motion named may still stretch bonds.", "The remaining notes are on the crystal's structure and ground state.", "The gap in r²SCAN is typically 20 to 30% too narrow, by our tests."], "caution": "The crystal's structure or ground state is in some doubt; see the notes after the results.", "structure": {"origin_choice": 2, "cell": {"a": 4.17, "c": 8.401}, "sites": [["Ba", "2c", 0.25, 0.25, 0.3481], ["Zr", "2c", 0.25, 0.25, 0.9124], ["N", "2a", 0.75, 0.25, 0], ["N", "2c", 0.25, 0.25, 0.6754]], "relaxed_in": "r²SCAN", "starting_structure": "a calculated one from the Materials Project"}, "values": {"infrared_active_lines": 6, "strongest_line_cm-1": 396, "its_intensity_km_per_mol": 3762, "total_intensity_km_per_mol": 6540, "highest_polar_longitudinal_frequency_cm-1": 746, "lines": [{"frequency_cm-1": 78, "symmetry": "Eu (⊥ c)", "relative_intensity": 7, "raman_active": false, "kinetic_energy": "Ba 46%, Zr 38%, N 15%"}, {"frequency_cm-1": 112, "symmetry": "A2u (∥ c)", "relative_intensity": 6, "raman_active": false, "kinetic_energy": "Ba 46%, Zr 34%, N 20%"}, {"frequency_cm-1": 210, "symmetry": "Eu (⊥ c)", "relative_intensity": 10, "raman_active": false, "kinetic_energy": "N 91%"}, {"frequency_cm-1": 396, "symmetry": "Eu (⊥ c)", "relative_intensity": 100, "raman_active": false, "kinetic_energy": "N 83%, Zr 17%", "motion": "stretches Zr–N"}, {"frequency_cm-1": 482, "symmetry": "A2u (∥ c)", "relative_intensity": 11, "raman_active": false, "kinetic_energy": "N 76%, Zr 23%"}, {"frequency_cm-1": 615, "symmetry": "A2u (∥ c)", "relative_intensity": 40, "raman_active": false, "kinetic_energy": "N 93%", "motion": "stretches Zr–N"}, {"frequency_cm-1": 713, "symmetry": "A1g", "relative_intensity": null, "raman_active": true, "kinetic_energy": "N 88%", "motion": "stretches Zr–N"}], "all_absorbing_lines_cm-1": [78, 112, 210, 396, 482, 615], "their_relative_intensities": [7, 6, 10, 100, 11, 40]}, "ground_state": {"method": "r²SCAN", "program": "dft", "energy_above_hull_meV_per_atom": 0, "magnetic_order": "none"}, "notes_on_the_results": {"notes": ["The Born charges, as means over directions and each element's atoms, are 2.83 for Ba, 4.20 for Zr and −3.51 for N.", "The remaining notes are on the crystal's structure and ground state.", "Learned potentials relaxed some other structures of this formula and put them higher, and DFT didn't calculate them, so one may still be lower."]}, "run_times": {"this_property": ["r²SCAN DFPT Γ-point phonons, permittivity and Born charges with their ground state (8 atoms, 144 k-points, 640-point k-mesh for the field's response in a reduced basis): 2.7 min on 16 vCPUs (AMD EPYC)."]}}